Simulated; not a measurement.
{"formula": "SrAs2O6", "space_group": "P-31m", "property": "dielectric response", "method": {"name": "r²SCAN perturbation theory, at 0 K", "program": "dft", "known_error": "In our tests against measurements, in r²SCAN, electronic permittivities of main-group and closed-shell compounds were typically 4% too high (65 crystals), and static ones under 20 were 4% off (85, mostly measured at room temperature)."}, "notes": ["The indices and the reflectance, at normal incidence, hold well below the gap and above the vibrations, and the polarisability is by Clausius and Mossotti's relation. A single permittivity is a mean over directions, and the single index and the reflectance follow from the mean electronic permittivity. The principal indices are listed lowest first, and the birefringence is their spread.", "Tensors have x along a and y in the plane of a and b, and a Born tensor is that of the atom at its site's listed position, with a row for each direction of the field.", "The listed frequencies are harmonic, at Γ and transverse, with each degenerate set given once. Stability away from Γ wasn't calculated.", "The remaining notes are on the crystal's structure and ground state.", "The gap in r²SCAN is typically 20 to 30% too narrow, by our tests."], "structure": {"cell": {"a": 4.871, "c": 5.461}, "sites": [["Sr", "1a", 0, 0, 0], ["As", "2d", "1/3", "2/3", 0.5], ["O", "6k", 0.3829, 0, 0.31]], "relaxed_in": "r²SCAN", "starting_structure": "a calculated one from the Materials Project"}, "values": {"static_permittivity": 9.6, "electronic_permittivity": 3.26, "ionic_permittivity": 6.34, "refractive_index": 1.81, "principal_refractive_indices": [1.702, 1.857, 1.857], "birefringence": 0.155, "reflectance_below_the_gap": 0.083, "electronic_polarisability_Å3_per_formula_unit": 11.5, "static_permittivity_tensor": [[11.0, 0, 0], [0, 11.0, 0], [0, 0, 6.88]], "electronic_permittivity_tensor": [[3.45, 0, 0], [0, 3.45, 0], [0, 0, 2.9]], "born_charges_e": [{"site": "Sr", "mean": 2.68, "tensor": [[2.35, 0, 0], [0, 2.35, 0], [0, 0, 3.34]]}, {"site": "As", "mean": 4.18, "tensor": [[4.89, 0, 0], [0, 4.89, 0], [0, 0, 2.77]]}, {"site": "O", "mean": -1.84, "tensor": [[-1.6, 0, -0.33], [0, -2.44, 0], [-0.39, 0, -1.48]]}], "infrared_active_frequencies_cm-1": [128, 166, 331, 352, 521, 593, 669], "permittivity_that_each_adds": [1.57, 0.96, 0.04, 1.91, 1.53, 0.0, 0.33], "other_optical_frequencies_cm-1": [212, 259, 360, 408, 506, 641, 696, 746, 756], "highest_polar_longitudinal_frequency_cm-1": 779}, "ground_state": {"method": "r²SCAN", "program": "dft", "energy_above_hull_meV_per_atom": 0, "magnetic_order": "none"}, "notes_on_the_results": {"notes": ["Of the 6.34 that the ions add to the mean permittivity, 1.91 comes from the vibration at 352 cm⁻¹ (kinetic energy 77% O and 23% As), 1.57 from that at 128 cm⁻¹ (73% Sr, 15% As and 12% O) and 1.53 from that at 521 cm⁻¹ (83% O and 16% As). The polar vibrations' mean frequency, weighted by what each adds and taken over inverse squares, is 204 cm⁻¹.", "The lowest optical vibration's kinetic energy is 73% Sr, 15% As and 12% O, and the highest one's 98% O.", "The structure's symmetry forbids piezoelectricity."]}, "run_times": {"this_property": ["r²SCAN DFPT Γ-point phonons, permittivity and Born charges with their ground state (9 atoms, 96 k-points, 96-point k-mesh for the density and further k-points of its own for the field's response): 12 s on 16 vCPUs (AMD EPYC)."]}}